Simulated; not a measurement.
{"formula": "Cu2NiSnS4", "space_group": "P1", "property": "electric field gradients and quadrupole couplings", "method": {"name": "r²SCAN", "program": "our DFT code", "known_error": "In our tests on 74 crystals, none a known magnet or with a U, 83 quadrupole couplings lay typically 10% from the measured ones, but small ones can be far off, and in four salts with nearly degenerate d orbitals Fe's Mössbauer splittings were mostly 1.6 to 3 times too large."}, "notes": ["The gradients are for atoms at rest. Vzz is the tensor's principal value of largest size. A coupling is the size of eQVzz/h, for the isotope's tabulated quadrupole moment Q (Stone, IAEA, INDC(NDS)-0833, 2021). A site's number counts its element's sites in the structure's order.", "Spin–orbit coupling is left out, which can move the gradients at and beside Sn. In our tests it moved some heavy elements' by next to nothing, and Bi's in Bi₂Se₃ by over half.", "The gradient at Ni is less sure than the known error says. In our repeats of gradients over 0.3 × 10²¹ V/m² that passed our other checks, our DFT code's and VASP's sizes differed by over a quarter at 17 of 48 sites of Ni and 12 of 44 of Ir, against 4% of all others.", "The gradients are those of the magnetic state, whose order, uneven filling of the orbitals or slight distortion can give a site a gradient or an asymmetry that the structure's symmetry forbids. Where it makes a site's atoms differ, the largest is given. An NQR line leaves out the hyperfine field of that order, which would split it.", "The remaining notes are on the crystal's structure and ground state.", "Without a U, r²SCAN can turn an insulating sulfide or selenide with moments into a metal, as r²SCAN did GaV₄S₈ in our tests, though most such metals had no gap in HSE06 either.", "r²SCAN can give a metal moments that are too large, or that the real one lacks, and can choose the wrong order."], "caution": "Some of these results are doubtful; see the notes after them.", "structure": {"cell": {"a": 5.268, "b": 5.387, "c": 6.509, "alpha": 67.06, "beta": 66.41, "gamma": 89.67}, "sites": [["Cu", "1a", 0, 0, 0], ["Cu", "1a", 0.2515, 0.7316, 0.5076], ["Ni", "1a", 0.7752, 0.2355, 0.5018], ["Sn", "1a", 0.4993, 0.4783, 0.009], ["S", "1a", 0.1015, 0.6238, 0.2608], ["S", "1a", 0.3778, 0.3491, 0.7351], ["S", "1a", 0.6271, 0.0889, 0.2792], ["S", "1a", 0.8841, 0.8698, 0.7496]], "relaxed_in": "r²SCAN", "starting_structure": "a calculated one from the Materials Project"}, "values": {"sites": {"Cu1": {"Vzz_1e21_V_per_m2": -1.19, "asymmetry": 0.77, "Vzz_axis": "at 56° to its shortest bond (to S)", "isotope": "63Cu", "quadrupole_coupling_size_MHz": 6.33, "highest_NQR_line_MHz": 3.47}, "Cu2": {"Vzz_1e21_V_per_m2": 0.54, "asymmetry": 0.51, "Vzz_axis": "at 50° to its shortest bond (to S)", "isotope": "63Cu", "quadrupole_coupling_size_MHz": 2.87, "highest_NQR_line_MHz": 1.5}, "Ni": {"Vzz_1e21_V_per_m2": 6.7, "asymmetry": 0.69, "isotope": "61Ni", "quadrupole_coupling_size_MHz": 26.3, "highest_NQR_line_MHz": 14.1}, "Sn": {"Vzz_1e21_V_per_m2": 1.01, "asymmetry": 0.94}, "S1": {"Vzz_1e21_V_per_m2": 10.6, "asymmetry": 0.11, "isotope": "33S", "quadrupole_coupling_size_MHz": 17.8, "highest_NQR_line_MHz": 8.93}, "S2": {"Vzz_1e21_V_per_m2": 10.1, "asymmetry": 0.4, "isotope": "33S", "quadrupole_coupling_size_MHz": 16.9, "highest_NQR_line_MHz": 8.67}, "S3": {"Vzz_1e21_V_per_m2": 10.1, "asymmetry": 0.27, "isotope": "33S", "quadrupole_coupling_size_MHz": 16.9, "highest_NQR_line_MHz": 8.56}, "S4": {"Vzz_1e21_V_per_m2": 10.2, "asymmetry": 0.09, "isotope": "33S", "quadrupole_coupling_size_MHz": 17.1, "highest_NQR_line_MHz": 8.56}}}, "ground_state": {"method": "r²SCAN", "program": "our DFT code", "energy_above_hull_meV_per_atom": 18, "magnetic_order": "antiferromagnetic", "kind_of_order_is_decided_in_this_method": false}, "notes_on_the_results": {"notes": ["By Löwdin's projections, Cu1's d orbitals hold 9.75 electrons, and dxy + dx²−y² − (dxz + dyz)/2 − dz² is −0.01, with z along the axis of Vzz; Cu2's d orbitals hold 9.75 electrons, and dxy + dx²−y² − (dxz + dyz)/2 − dz² is +0.01, with z along the axis of Vzz. These counts move charge from anions to cations, so they compare only between sites with like neighbours, and to about 0.03 electron. A positive imbalance makes Vzz more positive, but uneven p orbitals, which aren't counted, often outweigh it.", "At Ni, Sn, S1, S2, S3 and S4, a coarser mesh of k-points may change the gradient by up to a quarter, or by 0.04 × 10²¹ V/m² where it is small.", "Where the asymmetry is near 1, Vzz's sign and axis say little.", "The remaining notes are on the crystal's structure and ground state.", "The crystal's relaxation began in space group I-4 with 8 atoms in the primitive cell, and didn't keep that symmetry.", "The magnetic order is undecided, since the states that were compared may fill their orbitals differently."]}, "run_times": {"this_property": ["Our DFT code, r²SCAN single point with electric field gradients, 2 runs (16 atoms, spin-polarised): 4.5 min (320 k-points) and 8.8 min (660 k-points) on 16 vCPUs (AMD EPYC).", "Our DFT code, r²SCAN single point (16 atoms, 512 k-points, spin-polarised): 7.9 min on 16 vCPUs (AMD EPYC).", "Together these used 5.7 vCPU-hours."]}}